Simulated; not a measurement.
{"formula": "Sr2CuAu3Ge4", "space_group": "P-4m2", "property": "electric field gradients and quadrupole couplings", "method": {"name": "r²SCAN", "program": "dft", "known_error": "In our tests on 74 crystals, 83 quadrupole couplings of various elements lay typically 10% from the measured ones, and within 25% four times in five, though small ones can be far off."}, "notes": ["Spin–orbit coupling is left out, which can move the gradients at and beside Au. In our tests it moved some heavy elements' by next to nothing, and Bi's in Bi₂Se₃ by over half."], "caution": "Some of these results are doubtful; see the notes after them.", "values": {"sites": null}, "structure": {"cell": {"a": 4.408, "c": 10.718}, "sites": [["Sr", "2g", 0, 0.5, 0.2425], ["Cu", "1a", 0, 0, 0], ["Au", "1b", 0.5, 0.5, 0], ["Au", "2g", 0, 0.5, 0.6364], ["Ge", "1c", 0.5, 0.5, 0.5], ["Ge", "1d", 0, 0, 0.5], ["Ge", "2g", 0, 0.5, 0.8754]], "relaxed_in": "r²SCAN", "starting_structure": "a calculated one from the Alexandria database"}, "ground_state": {"method": "r²SCAN", "program": "dft", "energy_above_hull_meV_per_atom": 22, "magnetic_order": "none"}, "notes_on_the_results": {"notes": ["The gradients are for atoms at rest. Vzz is the tensor's principal value of largest size, in 10²¹ V/m², and η its asymmetry. C_Q is the size of eQVzz/h, for ¹⁹⁷Au, which has spin 3/2 and Q = +547 mb (Stone, IAEA, INDC(NDS)-0833, 2021). A site's number counts its element's sites in the structure's order. None is given as a value, since a gradient at Au didn't settle.", "The gradient at Au1 didn't settle, since its Vzz of about −0.89 changes by 0.23 on a coarser mesh of k-points.", "At Au2, Vzz = −7.98 along c (towards a neighbouring Ge) and η = 0.10, so ¹⁹⁷Au has C_Q = 105 MHz and its NQR line at 52.8 MHz. A coarser mesh of k-points changes it by 7%.", "By Löwdin's projections, Au2's d orbitals hold 9.54 electrons, and dxy + dx²−y² − (dxz + dyz)/2 − dz² is 0.00, with z along the axis of Vzz. These counts move charge from anions to cations, so they compare only between sites with like neighbours, and to about 0.03 electron. A positive imbalance makes Vzz more positive, but uneven p orbitals, which aren't counted, often outweigh it.", "Vzz at other sites: Sr +2.37, Cu −0.53, Ge1 −7.30, Ge2 −7.72, Ge3 −2.97.", "At another element's site that isn't called unsure, a coarser mesh of k-points may change the gradient by up to a quarter, or by 0.04 × 10²¹ V/m² where it is small."]}, "run_times": {"this_property": ["r²SCAN single point with electric field gradients, 2 runs (10 atoms, 800 eV cutoff): 47 s (968 k-points) and 84 s (1,960 k-points) on 16 vCPUs (AMD EPYC).", "r²SCAN single point (10 atoms, 432 k-points): 59 s on 4 vCPUs (AMD EPYC).", "Together these used 39 vCPU-minutes."]}}